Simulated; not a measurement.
{"formula": "Tl2Au2P2Se6", "space_group": "C2/m", "property": "Seebeck coefficient against doping and temperature", "of": {"carriers": "electrons"}, "method": {"name": "Boltzmann equation at a constant relaxation time, on HSE06's bands with spin–orbit coupling, as our own script fitted them to its levels and r²SCAN's", "program": "The DFT code and BoltzTraP2 26.3.1", "known_error": "In our only tests with gaps over 1 eV in r²SCAN, on three oxides and TiCoSb, whose gaps reach 2.2 eV, it fell short of all 14 measured coefficients, typically by a third."}, "notes": ["BoltzTraP2 interpolated the bands from 496 k-points that symmetry leaves distinct, and misses further points near the edges by about 1 meV.", "Each mass is that of one parabolic band with as many electrons and the same conductivity or Seebeck coefficient.", "The values without an axis are for grains of all orientations side by side. In so low a symmetry the axes are the conductivity's principal ones, which are found anew at each doping and temperature.", "While one sign of carrier conducts, the coefficient depends on how the relaxation time changes with energy, and not on its length. The second set of values has scattering in proportion to the density of states, which in doped crystals missed measurements by more, nearly always falling short, and sometimes had the wrong sign.", "The highest power factor is sought among the dopings of 10¹⁷ to 10²¹ per cm³ that give the coefficient the carriers' own sign, and leave the Fermi level within 0.5 eV of the gap.", "Doping only moves the Fermi level in the static crystal's bands, which is crude at 10²¹ per cm³. Phonon drag and polarons are left out, and whether the crystal can be so doped or so heated isn't calculated.", "The remaining notes are on the crystal's structure and ground state.", "Without spin–orbit coupling, a narrow gap in r²SCAN+rVV10 of a compound of Sb, Te, Hg or Tl can be too wide as well as too narrow."], "caution": "Some of these results are doubtful; see the notes after them.", "structure": {"cell": {"a": 12.248, "b": 7.163, "c": 8.363, "beta": 121.6}, "sites": [["Tl", "4i", 0.2186, 0, 0.7731], ["Au", "4g", 0, 0.2673, 0], ["P", "4i", 0.4664, 0, 0.3463], ["Se", "4i", 0.2598, 0, 0.1826], ["Se", "8j", 0.0604, 0.2435, 0.3262]], "relaxed_in": "r²SCAN+rVV10", "starting_structure": "a measured one from the Crystallography Open Database"}, "values": {"net_doping_per_cm3": [1e+18, 1e+19, 1e+20, 1e+21], "seebeck_coefficient_microvolt_per_K": {"300 K": [-426, -240, -105, -23], "600 K": [-545, -350, -173, -48], "900 K": [-606, -409, -220, -73]}, "seebeck_coefficient_with_scattering_by_density_of_states_microvolt_per_K": {"300 K": [-340, -155, -53, -7], "600 K": [-454, -261, -104, -12], "900 K": [-522, -326, -148, -23]}, "seebeck_coefficient_by_axis_microvolt_per_K": {"best conducting": {"300 K": [-423, -237, -105, -29], "600 K": [-548, -354, -180, -57], "900 K": [-616, -419, -232, -80]}, "second": {"300 K": [-414, -229, -113, -14], "600 K": [-551, -356, -174, -38], "900 K": [-605, -408, -216, -65]}, "third": {"300 K": [-447, -260, -93, -11], "600 K": [-531, -334, -154, -33], "900 K": [-584, -387, -199, -60]}}, "conductivity_over_relaxation_time_1e18_per_ohm_m_s": {"300 K": [0.093, 0.9, 8.0, 50], "600 K": [0.08, 0.79, 7.4, 48], "900 K": [0.07, 0.7, 6.6, 46]}, "conductivity_over_relaxation_time_by_axis_1e18_per_ohm_m_s": {"best conducting": {"300 K": [0.14, 1.4, 12, 90], "600 K": [0.12, 1.2, 11, 87], "900 K": [0.11, 1.1, 10, 82]}, "second": {"300 K": [0.079, 0.76, 7.0, 37], "600 K": [0.066, 0.66, 6.4, 36], "900 K": [0.059, 0.58, 5.6, 35]}, "third": {"300 K": [0.06, 0.6, 5.4, 21], "600 K": [0.054, 0.53, 4.6, 21], "900 K": [0.044, 0.43, 3.9, 21]}}, "undoped_seebeck_coefficient_microvolt_per_K": {"900 K": -492}, "undoped_seebeck_coefficient_with_scattering_by_density_of_states_microvolt_per_K": {"900 K": -772}, "undoped_seebeck_coefficient_by_axis_microvolt_per_K": {"best conducting": {"900 K": -488}, "second": {"900 K": -482}, "third": {"900 K": -518}}, "undoped_conductivity_over_relaxation_time_1e18_per_ohm_m_s": {"900 K": 0.00066}, "undoped_conductivity_over_relaxation_time_by_axis_1e18_per_ohm_m_s": {"best conducting": {"900 K": 0.001}, "second": {"900 K": 0.00055}, "third": {"900 K": 0.00041}}, "undoped_carriers_of_each_sign_per_cm3": {"900 K": 7100000000000000.0}, "fermi_level_above_the_conduction_band_bottom_eV": {"300 K": [-0.06, 0.01, 0.11, 0.38], "600 K": [-0.18, -0.06, 0.08, 0.37], "900 K": [-0.34, -0.16, 0.04, 0.35]}, "conductivity_mass_in_electron_masses": {"300 K": [0.3, 0.31, 0.35, 0.57], "600 K": [0.35, 0.36, 0.38, 0.59], "900 K": [0.4, 0.4, 0.43, 0.62]}, "seebeck_mass_in_electron_masses": {"300 K": [0.59, 0.63, 0.82, 0.76], "600 K": [0.75, 0.76, 0.81, 0.81], "900 K": [0.8, 0.8, 0.82, 0.84]}, "highest_power_factor_over_relaxation_time_1e10_W_per_m_K2_s": {"300 K": 8.8, "600 K": 23, "900 K": 36}, "doping_at_that_power_factor_per_cm3": {"300 K": 9e+19, "600 K": 2e+20, "900 K": 2e+20}, "seebeck_coefficient_at_that_power_factor_microvolt_per_K": {"300 K": -109, "600 K": -144, "900 K": -156}, "gap_of_these_bands_eV": 1.55}, "ground_state": {"method": "r²SCAN+rVV10", "program": "dft", "energy_above_hull_meV_per_atom": 0, "magnetic_order": "none"}, "notes_on_the_results": {"notes": ["The bands are r²SCAN's, corrected by a fit to HSE06's own levels at 37 k-points. Near the edges the fit misses a point that is left out of it by about 5 meV, on average.", "The bands have a gap of 1.55 eV, against a gap of 1.10 eV in r²SCAN with spin–orbit coupling.", "Within 0.3 eV of their bottom, the conduction bands have minima at a point near k = (0.33, 0, −0.5) (2 valleys) and at the zone-boundary point k = (1, 0, 0) (one valley, 0.07 eV higher). Here k is in the reciprocal axes of the conventional cell. Valleys with a barrier of under 15 meV between them count as one.", "The undoped values hang on the gap, and the coefficient above all on the assumption that electrons and holes have the same relaxation time. At 900 K they hold only for a perfect crystal, since a real one's defects can outnumber so few carriers. At 900 K the coefficient can be tens of μV/K off, since the sums count no state over 18 kT from the Fermi level. At 300 and 600 K the gap is too wide for the sums to give them."]}, "run_times": {"this_property": ["r²SCAN single point, 2 runs (12 atoms): 9 s (36 k-points) and 20 s (120 k-points) on 4 vCPUs (AMD EPYC).", "r²SCAN single point with band energies (12 atoms, 36 k-points, bands at 68 k-points): 10 s on 16 vCPUs (AMD EPYC).", "r²SCAN single point with band energies, 2 runs (12 atoms, 36 k-points): 13 s (bands at 15 k-points) and 20 s (bands at 44 k-points) on 4 vCPUs (AMD EPYC).", "r²SCAN+SOC single point with band energies, 11 runs (12 atoms, 36 k-points): from 10 s (bands at 6 k-points) to 57 s (bands at 86 k-points) on 16 vCPUs (AMD EPYC), summing to 5.5 min.", "Gaussian-process model of a hybrid's correction to the bands, 3 runs: 2 s each on 4 vCPUs (Intel Xeon), summing to 6 s.", "HSE06+SOC single point with band energies, 3 runs (12 atoms, 16 k-points, light settings): from 70 s to 86 s (both of those: bands at 9 k-points) on 32 vCPUs (AMD EPYC), summing to 3.9 min.", "BoltzTraP2, band interpolation and Boltzmann transport (12 atoms, 9 bands, 496 irreducible k-points): 13 s on 4 vCPUs (Intel Xeon).", "BoltzTraP2, band interpolation and search for valleys (12 atoms, 9 bands, 496 irreducible k-points): 10 s on 4 vCPUs (Intel Xeon).", "Together these used 3.7 vCPU-hours."]}}